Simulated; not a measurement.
{"formula": "ZnTe", "space_group": "F-43m", "property": "sound speeds, the Debye temperature, and rough estimates of the thermal conductivity", "method": {"name": "Christoffel's equation for sound, starting from the crystal as relaxed in PBE", "program": "dft", "run_in": "PBE", "by_quantity": ["Debye temperature, longitudinal speed of sound, transverse speed of sound: PBE, from the elastic constants"], "in_general": "The elastic constants, from strained cells in the ground state's own method, give the speeds and the Debye temperature. Cahill's model gives the conductivity of a glass, and Slack's formula a rough one for the crystal, with no scattering calculated and the anharmonicity guessed from Poisson's ratio. In our test on 51 measured crystals, with r²SCAN's elastic constants, Slack's was typically off by a factor of 2.6, either way. The ground state's own program gives the stresses. Our own scripts fit the elastic constants to them, and apply the published formulas."}, "structure": {"cell": {"a": 6.181}, "sites": [["Zn", "4a", 0, 0, 0], ["Te", "4c", 0.25, 0.25, 0.25]], "relaxed_in": "PBE", "starting_structure": "a measured one from the Crystallography Open Database"}, "values": {"longitudinal_sound_speed_of_a_polycrystal_in_km/s": 3.67, "shear_sound_speed_of_a_polycrystal_in_km/s": 2.04, "Debye_mean_of_the_sound_speeds_in_km/s": 2.25, "highest_sound_speed_in_any_direction_in_km/s": 3.9, "lowest_sound_speed_in_any_direction_in_km/s": 1.65, "acoustic_impedance_of_a_polycrystal_in_MRayl": 19.9, "Debye_temperature_from_the_elastic_constants_in_K": 217, "least_lattice_thermal_conductivity_at_300_K_by_Cahill's_model_in_W/(m_K)": 0.44, "lattice_thermal_conductivity_at_300_K_by_Slack's_formula_in_W/(m_K)": 7.4}, "notes_on_the_results": {"notes": ["Sound, from the elastic constants by the DFT code's PBE: in a polycrystal 3.67 km/s lengthwise and 2.04 in shear, from a bulk modulus of 43.1 GPa, a shear modulus of 22.5 GPa and a density of 5.43 g/cm³. Its acoustic impedance is 19.9 MRayl.", "The three waves' speeds in km/s are 3.41, 2.34 and 2.34 along a. Over all directions they range from 1.65 to 3.90.", "Debye temperature: 217 K, from a mean speed of 2.25 km/s, which is over the single crystal's directions and weights the slowest waves most.", "Cahill's model gives 0.44 W/(m K) at 300 K for the conductivity that its lattice would have as a glass, which is roughly the least that it could have.", "Slack's formula gives 7.4 W/(m K) at 300 K, for 2 atoms in the primitive cell and a Grüneisen parameter of 1.64, which is only guessed from Poisson's ratio, 0.28. No scattering of phonons was calculated."]}, "run_times": {"this_calculation": ["PBE relaxation in a fixed cell for the elastic constants, 2 runs (2 atoms, 7×7×7 k-mesh, 3 steps): 5 to 6 s each on 4 vCPUs (Intel Xeon)."]}}